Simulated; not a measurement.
{"formula": "C10H8CoN2S2", "space_group": "C2/c", "property": "refractive index and optical absorption", "method": {"name": "r²SCAN+rVV10 by independent particles, moved to HSE06's gap, without excitons, local fields, phonons or spin–orbit coupling", "program": "dft", "known_error": "We have no test on magnets, and in our tests on 54 other crystals with direct gaps over 1.2 eV, it missed the refractive index measured below the gap by 3% on average."}, "notes": ["In a magnet one shift for all transitions is crude, and those within an ion's own shell, which colour many such crystals, are missing. Local fields would lower the index and the absorption most for light polarised perpendicular to its layers. In our tests on four layered semiconductors, that index less the one within the layers was 0.2 to 0.6 too high, so a large birefringence may be half the real one, and a small one many times too small or of the wrong sign.", "HSE06 can open a false gap in a magnetic chalcogenide, pnictide or intermetallic compound of V, Cr, Fe, Co or Ni that is really a metal, or make a real gap far too wide: in one of our tests three times the measured one.", "The onsets share the error of HSE06's gap. In our tests on 44 magnetic insulators of 3d metals, HSE06 missed the measured gap, mostly an edge of absorption, by 0.7 eV on average, and was usually too wide.", "The remaining notes are on the crystal's structure and ground state.", "Without a U, the gap in r²SCAN+rVV10 of a compound with moments on an open d shell can be several times too narrow.", "r²SCAN+rVV10 can choose the wrong magnetic order, or give one to a crystal that really has none."], "caution": "The crystal's structure or ground state is in some doubt; see the notes after the results.", "values": {"refractive_index_at_long_wavelengths": 1.89, "electronic_permittivity": 3.58, "refractive_index_at_589_nm": 1.97, "refractive_index_at_589_nm_by_polarisation": {"at 18° from c": 1.78, "along b": 2.04, "at 27° from a": 2.09}, "birefringence_at_long_wavelengths": 0.264, "birefringence_at_589_nm": 0.312, "abbe_number": 13, "onset_of_direct_absorption_at_1_per_μm_eV": 3.23, "onset_above_band_gap_eV": 0.02, "onset_of_direct_absorption_at_10_per_μm_eV": 3.25, "direct_absorption_at_589_nm_per_μm": 0, "efficiency_of_an_ideal_solar_cell_0.5_μm_thick_by_direct_absorption_percent": 2.1}, "structure": {"cell": {"a": 10.443, "b": 10.743, "c": 9.808, "beta": 99.33}, "sites": [["N", "8f", 0.1449, -0.0103, 0.3195], ["H", "8f", 0.0927, 0.4703, 0.4362], ["H", "8f", 0.078, 0.1116, 0.1603], ["H", "8f", 0.2472, 0.2365, 0.7812], ["H", "8f", 0.228, 0.1149, 0.9884], ["Co", "4e", 0, 0.872, 0.25], ["C", "8f", 0.1499, 0.3406, 0.6048], ["C", "8f", 0.1629, 0.4484, 0.527], ["C", "8f", 0.1539, 0.0954, 0.2479], ["C", "8f", 0.2476, 0.3196, 0.7188], ["C", "8f", 0.2361, -0.0295, 0.4314], ["S", "8f", -0.0193, 0.2408, 0.9388]], "relaxed_in": "r²SCAN+rVV10", "starting_structure": "a measured one from the Crystallography Open Database"}, "ground_state": {"method": "r²SCAN+rVV10", "program": "dft", "energy_above_hull_meV_per_atom": 228, "magnetic_order": "antiferromagnetic"}, "notes_on_the_results": {"notes": ["Every transition is moved up by 1.61 eV, which makes the least direct gap 3.23 eV, as in HSE06. That is also its band gap, to within 0.02 eV.", "The transition across r²SCAN+rVV10's least direct gap is weak: its Kane energy 2|p|²/m is 0.11 eV, as a mean over polarisations. That is summed over the 2 transitions within about 0.03 eV of the lowest. The first transition at that point whose mean Kane energy is 1 eV or more lies 2.00 eV higher. But absorption is strong just above that gap, so the transition across the least direct gap doesn't describe the edge.", "Some polarisation reaches 1 per μm at 3.23 eV, and at 3.67 eV all of them do, a spread of 0.45 eV. The first polarisation lies along a and the last at 12° from c, 70° apart. In between, the strongest absorption falls back to 0.00 per μm, at 3.46 eV.", "Up to 10 eV, the mean ε₂, smoothed, has 5 peaks, of which the lowest in energy and the most prominent are 2.2 at 3.7 eV, 3.5 at 4.8 eV, 3.2 at 5.3 eV and 3.7 at 6.8 eV.", "The remaining notes are on the crystal's structure and ground state.", "The crystal's relaxation moved far from the starting structure.", "Its volume ends 10% smaller and its cell's c ends 15% shorter than in the measured structure from which it began. The calculation leaves out thermal and zero-point expansion."]}, "run_times": {"this_property": ["HSE06 single point with band energies (92 atoms, 6 k-points, bands at 6 k-points, spin-polarised): 2.6 min on 32 vCPUs (AMD EPYC).", "r²SCAN+rVV10 single point with independent-particle optics, 2 runs (92 atoms, 36 k-points, spin-polarised): 4.3 min (1 k-point for the optics, 143 empty bands) and 64 min (265 empty bands) on 16 vCPUs (AMD EPYC).", "Together these used 20 vCPU-hours."]}}